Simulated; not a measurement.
{"formula": "MnCoAl2", "space_group": "P4/mmm", "property": "Bader charges", "method": {"name": "r²SCAN, with Bader's analysis of the density", "program": "our DFT code", "known_error": "In our tests on over 100 crystals, our DFT code's and VASP's mean charges of an element differed by 0.01 e in the median, and by about 0.3 e at most, in perchlorates, where our DFT code's match a calculation with all the electrons."}, "notes": ["A Bader charge is not an oxidation state: in a salt it's usually smaller, and in an alloy it also counts how the atoms share the space.", "Our own script averages the atoms' charges, and gives any maximum of the density on a bond between two like atoms of a non-metal or metalloid to those atoms.", "Electrons between the atoms, as in an electride, count as an atom's unless the density has a maximum there.", "The remaining notes are on the crystal's structure and ground state.", "r²SCAN puts the magnetic metals Cr, Fe and Co too low in energy beside many of their compounds, so one that has been made can seem unstable, most of all where that element is among its competing phases.", "r²SCAN can give a metal moments that are too large, or that the real one lacks, and can choose the wrong order."], "caution": "The crystal's structure or ground state is in some doubt; see the notes after the results.", "structure": {"cell": {"a": 4.021, "c": 3.092}, "sites": [["Mn", "1a", 0, 0, 0], ["Co", "1c", 0.5, 0.5, 0], ["Al", "2e", 0, 0.5, 0.5]], "relaxed_in": "r²SCAN", "starting_structure": "a calculated one from the Alexandria database"}, "values": {"mean_charges_e": {"Mn": -1.11, "Co": -1.84, "Al": 1.47}, "mean_basin_volumes_Å3": {"Mn": 16.8, "Co": 18.5, "Al": 7.4}}, "ground_state": {"method": "r²SCAN", "program": "our DFT code", "energy_above_hull_meV_per_atom": 58, "magnetic_order": "ferrimagnetic"}, "notes_on_the_results": {"notes": ["The remaining notes are on the crystal's structure and ground state.", "Another structure of this formula, one from the Materials Project in space group P4/mmm too but with its atoms arranged differently, lies 37 meV per atom below the crystal."]}, "run_times": {"this_property": ["Our DFT code, r²SCAN single point with Bader charges (4 atoms, 4,032 k-points, spin-polarised): 49 s on 4 vCPUs (AMD EPYC)."]}}